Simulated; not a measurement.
{"title": "Co-reactant's ligand exchange, on α-cristobalite SiO₂(101) with 4.9 single silanols per nm²: first Si(NMe₂)₄ binds at O–H and loses NMe₂ as HNMe₂; and in this step NH₃ replaces the grafted group's NMe₂ with NH₂, releasing HNMe₂", "sort": "co-reactant's ligand exchange", "process": "Steps of this sort occur in a co-reactant's half-cycle of atomic layer deposition. These molecules and this surface are one of many combinations that were calculated for comparison, and need not be a working process.", "equation": "O–Si(NMe₂)₃* + NH₃ → O–Si(NH₂)(NMe₂)₂* + HNMe₂", "notation": "A star marks what is bound to the surface. The atoms before a grafted atom count the surface's hydrogens that its ligands have taken, and it may be bonded to more. NMe₂ is dimethylamido.", "surface": "α-cristobalite SiO₂(101) with 4.9 single silanols per nm², carrying the product of O–H* + Si(NMe₂)₄ → O–Si(NMe₂)₃* + HNMe₂. Its Si atom is bonded to one O of the face's own", "molecules": ["Si(NMe₂)₄, tetrakis(dimethylamino)silane", "NH₃, ammonia", "HNMe₂, dimethylamine"], "series": [{"series": "on several surfaces: first Si(NMe₂)₄ binds at X–H and loses NMe₂ as HNMe₂; and in this step NH₃ replaces the grafted group's NMe₂ with NH₂, releasing HNMe₂", "what_changes": "the surface", "here": "α-cristobalite SiO₂(101) with 4.9 single silanols per nm²"}, {"series": "on α-cristobalite SiO₂(101) with 4.9 single silanols per nm²: first M(NMe₂)₄ binds at O–H and loses NMe₂ as HNMe₂; and in this step NH₃ replaces the grafted group's NMe₂ with NH₂, releasing HNMe₂", "what_changes": "the central atom M", "here": "Si"}, {"series": "on α-cristobalite SiO₂(101) with 4.9 single silanols per nm²: first SiL₄ binds at O–H and loses L as HL; and in this step NH₃ replaces the grafted group's L with NH₂, releasing HL", "what_changes": "the ligand L", "here": "NMe₂"}, {"series": "on α-cristobalite SiO₂(101) with 4.9 single silanols per nm²: first a precursor of Si binds at O–H and loses NMe₂ as HNMe₂; and in this step NH₃ replaces the grafted group's NMe₂ with NH₂, releasing HNMe₂", "what_changes": "the rest of the precursor", "here": "Si(NMe₂)₄"}, {"series": "on α-cristobalite SiO₂(101) with 4.9 single silanols per nm²: first Si(NMe₂)₄ binds at O–H and loses NMe₂ as HNMe₂; and in this step HY replaces the grafted group's NMe₂ with Y, releasing HNMe₂", "what_changes": "the molecule HY", "here": "NH₃"}], "method": {"slab": "The slab was cut from the bulk crystal, with two sheets of tetrahedra. Its lowest layers are held at the bulk's places, and their cut bonds are capped with H. Its top was annealed with the learned potential PET-MAD-S 1.6, and r²SCAN+rVV10 then chose among several forms. The cell has r²SCAN+rVV10's own lattice constants. For this record DFT relaxed all but the 40 held atoms of the slab's 139 (Si₃₃C₆H₃₃N₃O₆₄), in a periodic cell of 12.86 by 12.86 Å at 99° (1.63 nm²) that is 25 Å high. Any DFT that went into making the slab beforehand, as for its lattice constants, was done in our DFT code, another plane-wave PAW code.", "dft": "Plane-wave PAW DFT in VASP 6.6.1, with a cutoff of 500 eV, the Γ point alone, Gaussian smearing of 0.01 eV and a dipole correction. Each gas is one molecule in a box, at the same cutoff. The PAW datasets are VASP's C_GW_new, H_GW, N_GW_new, O_GW_new and Si, whose projectors are applied in real space on slabs. Structures were converged on r²SCAN+rVV10's own forces, to 0.03 eV/Å unless a doubt says otherwise, by our optimiser, in which a learned potential only chooses the next point. Each energy is then a single point from a fresh start, with its total moment held at a whole number. Where a closed shell on a slab had orbitals that polarise easily, or a narrow gap, a start with opposed moments was tried too, and a triplet if that won, if the gap was narrow or, in r²SCAN+rVV10, if one atom had filled and empty levels close together. A molecule with a small gap was tried at other total moments. Other methods began from r²SCAN+rVV10's moments, and on a slab kept an open shell's total. The lowest state is given, and that search can miss a lower one. The values in HSE06-D3(BJ), rev-vdW-DF2 and RPBE are such single points on r²SCAN+rVV10's structures, and not those methods' own minima or saddles. RPBE has no dispersion term, so can put a state that dispersion binds, as it does a large adsorbed molecule, far too high. Short launches in RPBE start each run, seed its spins, and print the charges of r²SCAN+rVV10's orbitals, which they then hold still. Their energies and forces, of which VASP can warn, aren't used.", "search": "Paths were searched with the potential PET-MAD (PET-MAD-S 1.6, learned from r²SCAN without spin), with D3(BJ) added. From 8 choices of reacting atoms it relaxed 266 poses with the bonds half made, tried to climb from 37 of them to saddles, and drove the bonds from 20 other starts, and found 40 paths, repeats included. The choices were of these sorts: at the grafted Si, with the molecule's hydrogen going straight to the NMe₂; at the grafted Si, with the molecule's proton passed on by an OH bonded to one Si. A second learned potential made 156 further searches for saddles and relaxed 200 poses of the adsorbed gas. 7 of the lowest paths were then tried in DFT. The record gives one that runs downhill from the gas if there is one, and otherwise the lowest, preferring those without side reactions. Each saddle has a negative curvature in DFT, and was followed down on both sides. A lower path, or another reaction altogether, may exist. Any barrier between the gas and the path's start wasn't searched for in DFT.", "clusters": "A value “on a cluster” is the slab's in HSE06-D3(BJ), plus the named method's less HSE06-D3(BJ)'s on C2H18N4O2Si2, which is cut from each structure around the reacting atoms, with H on its 8 cut bonds. A gas is its own cluster. Those runs are PySCF's, all-electron and scalar-relativistic (X2C), with density fitting and no counterpoise correction. The functionals are in x2c-TZVPPall with added diffuse functions, and the VV10 and rVV10 terms are evaluated on densities that were converged without them. CCSD(T) is on restricted Hartree–Fock orbitals in x2c-TZVPPall, with a frozen core, and without the empty natural orbitals that MP2 and HSE06 hardly fill. MP2 adds those orbitals and the step to x2c-QZVPPall with diffuse functions, without extrapolating. Whatever the cluster leaves out, such as most of a molecule's binding by dispersion, stays the hybrid's. As a test of the cut, the change from r²SCAN+rVV10 to HSE06-D3(BJ) in the barrier differs by 0.02 eV between cluster and slab, or 1% of that value. In six other cases, ωB97M-V's values on a cluster lay a mean 0.07 eV (6%) from its values on the whole slab in our DFT code, mostly binding more, and 0.19 eV (25%) for one adsorption.", "zero_point_terms": "They are harmonic, from the vibrations of 20 atoms at and around the reacting bonds, with all the others held. Each is for r²SCAN+rVV10's own states, and needn't suit a method whose value is between others. DFT's are from central differences of 0.03 Å, which soften the turning of an X–H, so that a free H₂'s or HF's reads up to about 200i cm⁻¹. "}, "known_errors": ["This sort of step missed our check against measurements. Against 4 measured apparent activation energies, of silanes with silica's OH and of water with Al–CH₃, with zero-point terms added, r²SCAN+rVV10 was off by 0.27 eV on average (31% of their mean size), and too low in 2. On the same structures the error was 0.26 eV (30%) in HSE06-D3(BJ), 0.28 eV (33%) in rev-vdW-DF2, 0.48 eV (56%) in RPBE. Of 5 differences over 0.3 eV between those cases, r²SCAN+rVV10 had the right sign in 3, and was off by 0.45 eV (55%) on average. One reference was measured in supercritical CO₂, and one is our slope through two measured rates. No barrier of a metal precursor, or on a nitride, was checked. As a rough test of energies, one molecule's ligand exchanges in r²SCAN+rVV10 released this share of a whole cycle's measured heat, which includes the film's condensation: 72% for Al₂O₃. These checks, and any counts of repeated searches, are from calculations in our DFT code, another code. On our DFT code's structures for 81 cases, VASP's barriers and energies differed from that code's by a mean 0.016 eV in r²SCAN+rVV10 (1.4% of their mean size), by 0.009 eV or less in HSE06-D3(BJ) and RPBE (under 1%), and by 0.031 eV in rev-vdW-DF2 (3%). In the 38 quickest of 64 cases that were repeated whole, r²SCAN+rVV10's values differed by a median 0.013 eV (1%). But three of those searches ended with another path or site, and had values up to fourfold, or 1.5 eV, apart.", "In 97 random steps of this kind, searched with one potential, a second search with twice the tries found a path more than 0.1 eV lower, or one with no barrier, in 16, where barriers averaged 0.9 eV. Three slower ones hadn't ended, and neither search can find a mechanism that wasn't among its routes.", "In our DFT code, a finer k-mesh moved barriers and reaction energies by under 0.01 eV on average (under 1%), and by 0.17 eV at most.", "Energies are electronic ones, extrapolated to no smearing, with no zero-point, thermal or entropy terms and no spin–orbit coupling. They hold for this slab and coverage, and the slab's size wasn't varied for this case."], "doubts": ["Some of these results are doubtful; see the notes after them."], "reacting_bonds": {"site_and_mechanism": "at the grafted Si, with the molecule's proton passed on by an OH bonded to one Si", "bonds_to_form": ["Si112–N140", "H141–O105", "H102–N132"], "bonds_to_break": ["N140–H141", "O105–H102"], "bonds_free_to_break_or_stay": ["Si112–N132"]}, "outcome": "One saddle was found on the path.", "values": [{"quantity": "barrier", "definition": "The energy of the saddle less that of the adsorbed complex. The path itself starts 0.50 eV above the latter, and no barrier between those two was calculated.", "eV": {"r²SCAN+rVV10": 1.41, "CCSD(T) on a cluster": 1.5, "HSE06-D3(BJ)": 1.55, "rev-vdW-DF2": 1.39, "RPBE": 1.81, "ωB97M-V on a cluster": 1.49}, "agreement": "The slab's 3 methods with dispersion span 0.16 eV, or 11% of r²SCAN+rVV10's value.", "zero_point_term_to_add_eV": {"r²SCAN+rVV10": 0.12}}, {"quantity": "saddle's energy from the gas", "definition": "The energy of the saddle less that of the reactants apart. It's negative where the saddle lies below the gas's level.", "eV": {"r²SCAN+rVV10": 0.72, "CCSD(T) on a cluster": 0.9, "HSE06-D3(BJ)": 0.88, "rev-vdW-DF2": 0.73, "RPBE": 1.49, "ωB97M-V on a cluster": 0.89}, "agreement": "The slab's 3 methods with dispersion agree on the sign, and span 0.16 eV, or 22% of r²SCAN+rVV10's value. RPBE, without dispersion, has the same sign as r²SCAN+rVV10.", "zero_point_term_to_add_eV": {"r²SCAN+rVV10": 0.2}}, {"quantity": "reverse barrier", "definition": "The energy of the saddle less that of the path's end.", "eV": {"r²SCAN+rVV10": 1.33, "CCSD(T) on a cluster": 1.44, "HSE06-D3(BJ)": 1.51, "rev-vdW-DF2": 1.31, "RPBE": 1.99, "ωB97M-V on a cluster": 1.43}, "agreement": "The slab's 3 methods with dispersion span 0.20 eV, or 15% of r²SCAN+rVV10's value.", "zero_point_term_to_add_eV": {"r²SCAN+rVV10": 0.1}}, {"quantity": "adsorption energy", "definition": "The energy of the adsorbed complex less that of the reactants apart. It's negative where the gas binds, before it reacts. Only places near the reacting sites were searched.", "eV": {"r²SCAN+rVV10": -0.69, "CCSD(T) on a cluster": -0.59, "HSE06-D3(BJ)": -0.66, "rev-vdW-DF2": -0.65, "RPBE": -0.31, "ωB97M-V on a cluster": -0.6}, "agreement": "The slab's 3 methods with dispersion agree on the sign, and span 0.04 eV, or 6% of r²SCAN+rVV10's value. RPBE, without dispersion, has the same sign as r²SCAN+rVV10.", "zero_point_term_to_add_eV": {"r²SCAN+rVV10": 0.08}}, {"quantity": "reaction energy", "definition": "The energy of the products apart less that of the reactants apart. It's negative where the step releases energy. The surface after was relaxed from this path's end, and may not be in its lowest form.", "eV": {"r²SCAN+rVV10": -0.04, "CCSD(T) on a cluster": -0.01, "HSE06-D3(BJ)": -0.07, "rev-vdW-DF2": -0.02, "RPBE": -0.54, "ωB97M-V on a cluster": -0.01}, "agreement": "The slab's 3 methods with dispersion agree on the sign, and span 0.05 eV. RPBE, without dispersion, has the same sign as r²SCAN+rVV10.", "zero_point_term_to_add_eV": {"r²SCAN+rVV10": 0.06}}, {"quantity": "reaction energy to the lowest product found", "definition": "The same equation's energy, to the lowest product of a separate search over sites and conformers, which a learned potential proposed and DFT relaxed. No path to that product was calculated. This case's series take this value. Its route or site, before it relaxed: at the grafted Si, with the molecule's hydrogen going straight to the NMe₂. In it Si112 is bonded to O98, N114, N132 and N140; N140 is bonded to H142, H143 and Si112.", "eV": {"r²SCAN+rVV10": -0.15, "HSE06-D3(BJ)": -0.16, "rev-vdW-DF2": -0.12, "RPBE": -0.59}, "agreement": "The slab's 3 methods with dispersion agree on the sign, and span 0.04 eV, or 27% of r²SCAN+rVV10's value. RPBE, without dispersion, has the same sign as r²SCAN+rVV10."}, {"quantity": "reaction energy before anything leaves", "definition": "The energy of the path's end less that of the reactants apart.", "eV": {"r²SCAN+rVV10": -0.61, "CCSD(T) on a cluster": -0.54, "HSE06-D3(BJ)": -0.63, "rev-vdW-DF2": -0.57, "RPBE": -0.49, "ωB97M-V on a cluster": -0.54}, "agreement": "The slab's 3 methods with dispersion agree on the sign, and span 0.06 eV, or 10% of r²SCAN+rVV10's value. RPBE, without dispersion, has the same sign as r²SCAN+rVV10.", "zero_point_term_to_add_eV": {"r²SCAN+rVV10": 0.11}}, {"quantity": "desorption energy of what leaves", "definition": "The energy of the products apart less that of the path's end. It includes the surface's relaxation afterwards, and no barrier to it was searched for.", "eV": {"r²SCAN+rVV10": 0.57, "CCSD(T) on a cluster": 0.53, "HSE06-D3(BJ)": 0.56, "rev-vdW-DF2": 0.56, "RPBE": -0.05, "ωB97M-V on a cluster": 0.53}, "agreement": "The slab's 3 methods with dispersion agree on the sign, and span 0.01 eV, or 2% of r²SCAN+rVV10's value. RPBE, without dispersion, has the opposite sign to r²SCAN+rVV10.", "zero_point_term_to_add_eV": {"r²SCAN+rVV10": -0.04}}], "rate_constants": {"about": "log₁₀ of rates in s⁻¹ over one saddle at one site, by harmonic transition-state theory. Each takes its method's energies, and r²SCAN+rVV10's quantum vibrations of the atoms that the zero-point terms cover, with those under 50 cm⁻¹ raised to that. The spread is that of the methods with dispersion. It isn't the whole error, since tunnelling, other paths, anharmonic motion and the other atoms' entropy are left out. None is given where a barrier is too low for the theory, or from a molecule that the method binds by under 3kT. They haven't been checked against measurements, and aren't rates of growth or etching.", "tables": [{"of": "From the gas over the saddle. It's for a free site and an ideal gas at 1 Torr, and holds while adsorbed molecules mostly desorb again. None is given where they would mostly fill the site.", "rates": [{"celsius": 100, "log10_per_second": {"r²SCAN+rVV10": -11.1, "CCSD(T) on a cluster": -13.6, "HSE06-D3(BJ)": -13.3, "rev-vdW-DF2": -11.3, "RPBE": -21.6, "ωB97M-V on a cluster": -13.4}, "spread_in_decades": 2.5}, {"celsius": 200, "log10_per_second": {"r²SCAN+rVV10": -8.7, "CCSD(T) on a cluster": -10.6, "HSE06-D3(BJ)": -10.4, "rev-vdW-DF2": -8.8, "RPBE": -16.9, "ωB97M-V on a cluster": -10.5}, "spread_in_decades": 1.9}, {"celsius": 300, "log10_per_second": {"r²SCAN+rVV10": -7.1, "CCSD(T) on a cluster": -8.7, "HSE06-D3(BJ)": -8.5, "rev-vdW-DF2": -7.2, "RPBE": -13.9, "ωB97M-V on a cluster": -8.6}, "spread_in_decades": 1.6}, {"celsius": 400, "log10_per_second": {"r²SCAN+rVV10": -5.9, "CCSD(T) on a cluster": -7.3, "HSE06-D3(BJ)": -7.2, "rev-vdW-DF2": -6.0, "RPBE": -11.7, "ωB97M-V on a cluster": -7.2}, "spread_in_decades": 1.4}]}, {"of": "From the adsorbed complex over the saddle. The molecule can desorb instead, so this doesn't rank gases by how readily they react.", "rates": [{"celsius": 100, "log10_per_second": {"r²SCAN+rVV10": -9.6, "CCSD(T) on a cluster": -10.8, "HSE06-D3(BJ)": -11.5, "rev-vdW-DF2": -9.3, "RPBE": -15.0, "ωB97M-V on a cluster": -10.7}, "spread_in_decades": 2.2}, {"celsius": 200, "log10_per_second": {"r²SCAN+rVV10": -5.4, "CCSD(T) on a cluster": -6.4, "HSE06-D3(BJ)": -6.9, "rev-vdW-DF2": -5.2, "RPBE": -9.7, "ωB97M-V on a cluster": -6.3}, "spread_in_decades": 1.7}, {"celsius": 300, "log10_per_second": {"r²SCAN+rVV10": -2.7, "CCSD(T) on a cluster": -3.5, "HSE06-D3(BJ)": -3.9, "rev-vdW-DF2": -2.5, "RPBE": -6.2, "ωB97M-V on a cluster": -3.4}, "spread_in_decades": 1.4}, {"celsius": 400, "log10_per_second": {"r²SCAN+rVV10": -0.8, "CCSD(T) on a cluster": -1.4, "HSE06-D3(BJ)": -1.8, "rev-vdW-DF2": -0.6, "RPBE": -3.8, "ωB97M-V on a cluster": -1.4}, "spread_in_decades": 1.2}]}, {"of": "Backwards from the path's end over the saddle. The molecule can desorb instead, so this doesn't rank gases by how readily they react.", "rates": [{"celsius": 100, "log10_per_second": {"r²SCAN+rVV10": -7.8, "CCSD(T) on a cluster": -9.4, "HSE06-D3(BJ)": -10.3, "rev-vdW-DF2": -7.5, "RPBE": null, "ωB97M-V on a cluster": -9.2}, "spread_in_decades": 2.8}, {"celsius": 200, "log10_per_second": {"r²SCAN+rVV10": -3.8, "CCSD(T) on a cluster": -5.0, "HSE06-D3(BJ)": -5.8, "rev-vdW-DF2": -3.6, "RPBE": null, "ωB97M-V on a cluster": -4.9}, "spread_in_decades": 2.2}, {"celsius": 300, "log10_per_second": {"r²SCAN+rVV10": -1.2, "CCSD(T) on a cluster": -2.2, "HSE06-D3(BJ)": -2.8, "rev-vdW-DF2": -1.0, "RPBE": null, "ωB97M-V on a cluster": -2.1}, "spread_in_decades": 1.8}, {"celsius": 400, "log10_per_second": {"r²SCAN+rVV10": 0.6, "CCSD(T) on a cluster": -0.2, "HSE06-D3(BJ)": -0.8, "rev-vdW-DF2": 0.8, "RPBE": null, "ωB97M-V on a cluster": -0.2}, "spread_in_decades": 1.6}]}]}, "notes": ["N140–H141 parted between intermediate 1 and the path's end, along a rough scan that rose by 0.05 eV at most and stayed below the highest saddle.", "Where two minima follow each other on the path, the saddle between them wasn't located. They can differ in conformation or in bonding.", "HSE06-D3(BJ)'s exact exchange is on VASP's coarser grid (PRECFOCK = Fast). "], "states": {"about": "All of these are r²SCAN+rVV10's, unless a key names another method. An atom's number is its place in the cell, and a bonded neighbour is any atom within about 1.3 times the sum of the covalent radii, which at a saddle can be a mere contact. Energies count from the surface before the step, with any arriving gas far away. An imaginary wavenumber is from DFT's curvature along a direction that the optimiser's model gave, so its size is roughly a lower limit. Stiff vibrations are the harmonic ones above 1300 cm⁻¹, of the atoms around the reacting bonds alone. A slab's gap and edges are those of the whole thin slab at its k-points, surface states and underside included, so they aren't the material's own. Where a molecule has no bound empty level, its LUMO is a state of its box. The dipole is the whole cell's, and is positive where its positive end is on top. Bader's charges are from VASP's smooth valence density, in basins that critic2 found, and in tests lay up to 0.23 e from those of our DFT code (about 6% of Si's, and 10% of H's). ", "in_order": [{"state": "the surface before the step", "is": "a minimum", "lengths_Å": {"H102–N132": 2.08, "O105–H102": 0.98, "Si112–N132": 1.72}, "bonded_neighbours_Å": {"H102": "O105 0.98", "O105": "H102 0.98, Si81 1.61", "Si112": "O98 1.64, N114 1.70, N132 1.72, N123 1.75", "N132": "C133 1.46, C131 1.47, Si112 1.72"}, "bader_charges_e": {"H102": 0.7, "O105": -1.52, "Si112": 3.12, "N132": -1.56}, "gap_eV": {"r²SCAN+rVV10": 4.49, "HSE06-D3(BJ)": 5.31}, "band_edges_from_the_vacuum_eV": {"r²SCAN+rVV10": {"highest_filled": -5.37, "lowest_empty": -0.88}, "HSE06-D3(BJ)": {"highest_filled": -6.05, "lowest_empty": -0.75}}, "dipole_e_Å": 0.54}, {"state": "the arriving gas", "is": "a molecule of NH₃", "lengths_Å": {"N140–H141": 1.01}, "stiff_vibrations_per_cm": [1663, 1665, 3449, 3570, 3574], "bonded_neighbours_Å": {"N140": "H142 1.01, H141 1.01, H143 1.01", "H141": "N140 1.01"}, "bader_charges_e": {"N140": -1.23, "H141": 0.41}, "homo_lumo_gap_eV": {"r²SCAN+rVV10": 6.21, "HSE06-D3(BJ)": 6.75}}, {"state": "the adsorbed complex", "is": "a minimum off the path, the lowest that was found with the gas whole, which may lie at another site", "energy_eV": -0.69, "lengths_Å": {"N140–H141": 1.01, "N140–H102": 1.66, "H142–O107": 2.24}, "bonded_neighbours_Å": {"H102": "O105 1.02", "O107": "H110 0.96, Si83 1.63", "N140": "H141 1.01, H143 1.02, H142 1.02", "H141": "N140 1.01", "H142": "N140 1.02"}, "bader_charges_e": {"H102": 0.66, "O107": -1.49, "N140": -1.27, "H141": 0.44, "H142": 0.47, "sum over the atoms from the gas": 0.07}, "gap_eV": {"r²SCAN+rVV10": 4.17, "HSE06-D3(BJ)": 4.92}, "dipole_e_Å": 0.6}, {"state": "the path's start", "is": "a minimum", "energy_eV": -0.19, "lengths_Å": {"Si112–N140": 4.79, "H141–O105": 3.64, "H102–N132": 1.71, "N140–H141": 1.02, "O105–H102": 1.01, "Si112–N132": 1.76}}, {"state": "the saddle", "is": "a saddle", "energy_eV": 0.72, "lengths_Å": {"Si112–N140": 2.11, "H141–O105": 2.08, "H102–N132": 1.07, "N140–H141": 1.02, "O105–H102": 1.62, "Si112–N132": 1.95}, "angles_deg": {"H141–N140–Si112": 103, "N132–Si112–N140": 77, "N140–H141–O105": 128, "H102–O105–H141": 67, "O105–H102–N132": 177, "Si112–N132–H102": 106}, "imaginary_wavenumber_per_cm": 215, "bonded_neighbours_Å": {"H102": "N132 1.07", "O105": "Si81 1.58", "Si112": "O98 1.63, N114 1.75, N123 1.77, N132 1.95, N140 2.11", "N132": "H102 1.07, C133 1.48, C131 1.48, Si112 1.95", "N140": "H143 1.02, H142 1.02, H141 1.02, Si112 2.11", "H141": "N140 1.02"}, "bader_charges_e": {"H102": 0.56, "O105": -1.55, "Si112": 3.09, "N132": -1.39, "N140": -1.42, "H141": 0.52}, "gap_eV": {"r²SCAN+rVV10": 4.02, "HSE06-D3(BJ)": 4.61}, "dipole_e_Å": 1.0}, {"state": "intermediate 1", "is": "a minimum", "energy_eV": 0.62, "lengths_Å": {"Si112–N140": 1.97, "H141–O105": 1.57, "H102–N132": 1.04, "N140–H141": 1.08, "O105–H102": 1.82, "Si112–N132": 2.06}}, {"state": "the path's end", "is": "a minimum", "energy_eV": -0.61, "lengths_Å": {"Si112–N140": 1.72, "H141–O105": 0.99, "H102–N132": 1.02, "N140–H141": 1.81, "O105–H102": 4.56, "Si112–N132": 4.03}, "bonded_neighbours_Å": {"H102": "N132 1.02", "O105": "H141 0.99, Si81 1.60", "Si112": "O98 1.63, N114 1.70, N140 1.72, N123 1.76", "N132": "H102 1.02, C131 1.46, C133 1.46", "N140": "H142 1.01, H143 1.04, Si112 1.72", "H141": "O105 0.99"}, "bader_charges_e": {"H102": 0.44, "O105": -1.52, "Si112": 3.12, "N132": -1.17, "N140": -1.71, "H141": 0.69}, "gap_eV": {"r²SCAN+rVV10": 4.41, "HSE06-D3(BJ)": 5.2}, "dipole_e_Å": 0.58}, {"state": "the surface after the step", "is": "a minimum", "lengths_Å": {"Si112–N140": 1.73, "H141–O105": 0.99, "N140–H141": 1.76}, "stiff_vibrations_per_cm": [1581, 3173, 3479, 3578], "bonded_neighbours_Å": {"O105": "H141 0.99, Si81 1.60", "Si112": "O98 1.63, N114 1.70, N140 1.73, N123 1.74", "N140": "H142 1.01, H143 1.02, Si112 1.73", "H141": "O105 0.99"}, "bader_charges_e": {"O105": -1.51, "Si112": 3.13, "N140": -1.66, "H141": 0.68}, "gap_eV": {"r²SCAN+rVV10": 4.44, "HSE06-D3(BJ)": 5.2}, "band_edges_from_the_vacuum_eV": {"r²SCAN+rVV10": {"highest_filled": -5.32, "lowest_empty": -0.88}, "HSE06-D3(BJ)": {"highest_filled": -6.02, "lowest_empty": -0.82}}, "dipole_e_Å": 0.57}, {"state": "the leaving gas", "is": "a molecule of C₂H₇N", "lengths_Å": {"H102–N132": 1.01}, "bonded_neighbours_Å": {"H102": "N132 1.01", "N132": "H102 1.01, C133 1.45, C131 1.45"}, "bader_charges_e": {"H102": 0.39, "N132": -1.14}, "homo_lumo_gap_eV": {"r²SCAN+rVV10": 5.13, "HSE06-D3(BJ)": 5.61}}]}, "structures": {"about": "Positions in Å of the reacting groups and the atoms that hold them, with the vacuum along +z. The slab is periodic in its plane, so two bonded atoms may be printed a cell apart. The minima and saddles are r²SCAN+rVV10's.", "the path's start": "Si81 5.09 12.19 12.77; O98 1.29 11.24 13.88; H102 4.15 11.34 14.74; O105 4.96 11.35 14.14; Si112 1.36 11.31 15.50; N114 0.22 10.20 16.10; N123 0.95 12.90 16.04; C131 3.14 9.40 15.80; N132 3.01 10.87 15.93; C133 3.69 11.30 17.16; H134 2.63 8.88 16.62; H135 4.20 9.13 15.83; H136 2.72 9.05 14.86; H137 3.83 12.38 17.17; H138 3.17 10.99 18.07; H139 4.69 10.85 17.17; N140 4.66 14.76 15.14; H141 4.28 14.92 14.21; H142 4.88 15.69 15.50; H143 5.56 14.31 14.99", "the saddle": "Si81 5.10 12.03 12.81; O98 1.32 11.27 13.83; H102 3.74 10.73 15.22; O105 4.83 11.18 14.11; Si112 1.36 11.38 15.46; N114 0.26 10.12 15.98; N123 0.42 12.75 16.08; C131 2.86 8.94 15.72; N132 2.98 10.41 15.92; C133 3.48 10.65 17.29; H134 2.16 8.53 16.44; H135 3.84 8.48 15.83; H136 2.49 8.75 14.71; H137 3.54 11.71 17.51; H138 2.79 10.18 18.01; H139 4.47 10.20 17.41; N140 2.86 12.85 15.26; H141 3.32 12.59 14.39; H142 2.50 13.80 15.13; H143 3.62 12.90 15.93", "the path's end": "Si81 5.09 12.22 12.79; O98 1.33 11.35 13.80; H102 3.04 7.48 14.88; O105 5.06 11.52 14.23; Si112 1.52 11.34 15.42; N114 0.14 10.61 16.09; N123 1.70 13.02 15.91; C131 1.47 6.96 16.07; N132 2.79 7.54 15.86; C133 3.82 6.84 16.63; H134 1.21 7.03 17.13; H135 1.42 5.90 15.78; H136 0.72 7.51 15.49; H137 4.80 7.25 16.38; H138 3.63 6.98 17.70; H139 3.83 5.76 16.43; N140 2.99 10.52 15.80; H141 4.26 11.09 14.65; H142 3.47 10.84 16.63; H143 2.95 9.49 15.82"}, "notes_on_the_results": {"doubts": ["The path's start lies 0.50 eV above the adsorbed complex. No path up to it was converged, so a higher saddle may lie there. Or a much easier way may start from that complex."]}, "run_times": ["search for the lowest product with the learned potential PET-MAD and D3(BJ), 2 runs (143 to 149 atoms): 501 to 1,517 s each on 16 vCPUs (AMD EPYC, Intel Xeon).", "first guesses at the step's saddles with the learned potential PET-MAD and D3(BJ), 2 runs (143 to 149 atoms): 769 to 863 s each on 16 vCPUs (AMD EPYC).", "relaxations with a learned potential, and not DFT, 3 runs (133 to 143 atoms): 32 to 67 s each on one shared H100.", "checks of the proposed structures with the learned potential PET-MAD and D3(BJ), 3 runs (143 to 149 atoms): 88 to 344 s each on 8 vCPUs (AMD EPYC, Intel Xeon).", "search for the step's paths with the learned potential PET-MAD and D3(BJ) (143 atoms): 7,696 s on 16 vCPUs (AMD EPYC).", "searches for saddles and their ends with a learned potential, and not DFT, 3 runs (143 atoms): 13 to 418 s each on one shared H100.", "single points of a molecule or a capped cluster in HSE06-D3(BJ), ωB97M-V, r²SCAN+rVV10, in a triple-zeta basis, in PySCF, 7 runs (4 to 28 atoms): 7 to 264 s each on 8 vCPUs (AMD EPYC, Intel Xeon).", "CCSD(T) of a molecule or a capped cluster in a triple-zeta basis, with MP2 in a quadruple-zeta one, in PySCF, 5 runs (18 to 28 atoms): 247 to 2,629 s each on 16 vCPUs (AMD EPYC).", "CCSD(T) of a molecule or a capped cluster in a triple-zeta basis, with MP2 in a quadruple-zeta one, in PySCF, 2 runs (4 to 10 atoms): 7 to 26 s each on 8 vCPUs (AMD EPYC, Intel Xeon)."]}